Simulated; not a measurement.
{"formula": "Nd2Zr2O7", "space_group": "Fd-3m", "property": "sound speeds, the Debye temperature, and rough estimates of the thermal conductivity", "method": {"name": "Christoffel's equation for sound, starting from the crystal as relaxed in RPBE", "program": "dft", "run_in": "RPBE", "by_quantity": ["Debye temperature, longitudinal speed of sound, transverse speed of sound: RPBE, from the elastic constants"], "in_general": "The elastic constants, from strained cells in the ground state's own method, give the speeds and the Debye temperature. Cahill's model gives the conductivity of a glass, and Slack's formula a rough one for the crystal, with no scattering calculated and the anharmonicity guessed from Poisson's ratio. In our test on 51 measured crystals, with r²SCAN's elastic constants, Slack's was typically off by a factor of 2.6, either way. The ground state's own program gives the stresses. Our own scripts fit the elastic constants to them, and apply the published formulas.", "caveats": ["Our PAW files hold the 4f electrons of Nd in the core, as those of a trivalent ion, so its 4f moments and levels are left out unless a method treats that shell by name."]}, "structure": {"origin_choice": 2, "cell": {"a": 10.847}, "sites": [["Nd", "16c", 0, 0, 0], ["Zr", "16d", 0.5, 0.5, 0.5], ["O", "8a", 0.125, 0.125, 0.125], ["O", "48f", 0.4166, 0.125, 0.125]], "relaxed_in": "RPBE", "starting_structure": "a measured one from the Crystallography Open Database"}, "values": {"longitudinal_sound_speed_of_a_polycrystal_in_km/s": 6.56, "shear_sound_speed_of_a_polycrystal_in_km/s": 3.7, "Debye_mean_of_the_sound_speeds_in_km/s": 4.11, "highest_sound_speed_in_any_direction_in_km/s": 6.6, "lowest_sound_speed_in_any_direction_in_km/s": 3.66, "acoustic_impedance_of_a_polycrystal_in_MRayl": 39.8, "Debye_temperature_from_the_elastic_constants_in_K": 502, "least_lattice_thermal_conductivity_at_300_K_by_Cahill's_model_in_W/(m_K)": 1.1, "lattice_thermal_conductivity_at_300_K_by_Slack's_formula_in_W/(m_K)": 8.7}, "notes_on_the_results": {"notes": ["Sound, from the elastic constants by the DFT code's RPBE: in a polycrystal 6.56 km/s lengthwise and 3.70 in shear, from a bulk modulus of 150 GPa, a shear modulus of 82.9 GPa and a density of 6.07 g/cm³. Its acoustic impedance is 39.8 MRayl.", "The three waves' speeds in km/s are 6.60, 3.66 and 3.66 along a. Over all directions they range from 3.66 to 6.60.", "Debye temperature: 502 K, from a mean speed of 4.11 km/s, which is over the single crystal's directions and weights the slowest waves most.", "Cahill's model gives 1.10 W/(m K) at 300 K for the conductivity that its lattice would have as a glass, which is roughly the least that it could have.", "Slack's formula gives 8.7 W/(m K) at 300 K, for 22 atoms in the primitive cell and a Grüneisen parameter of 1.59, which is only guessed from Poisson's ratio, 0.27. No scattering of phonons was calculated."]}, "run_times": {"this_calculation": ["RPBE relaxation in a fixed cell for the elastic constants, 2 runs (22 atoms, 4×4×4 k-mesh): 18 s (4 steps) and 21 s (5 steps) on 16 vCPUs (Intel Xeon)."]}}